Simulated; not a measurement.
{"formula": "Pt5Cu", "space_group": "Cmmm", "property": "orbital make-up of the electronic states", "method": {"name": "r²SCAN, with Löwdin's projections of the states", "program": "our DFT code", "known_error": "In our tests on 61 crystals, our DFT code and VASP agreed within 0.05 eV on a centre and 1 point on a share nine times in ten, but another choice of orbitals often changes a share by 10 to 60% of itself, and typically moves a centre by 0.1 eV, or by 0.3 for an early metal's d and 0.7 for a metal's p."}, "notes": ["Our DFT code projects the states on free atoms' orbitals, made orthogonal by Löwdin's method, and our own script averages over energy, so counts and shares are approximate.", "A shell's centre is the mean energy of the middle 80% of its filled states, over all its element's atoms, and its marks are the means around their 10% and 90% points. Its count includes its share of the bonds, so a formally empty shell has one too.", "Energies are from the Fermi level, and states are counted down to −12 eV. A shell may have gaps between its marks, so its centre is a mean and needn't be a level. Weight in a distant band can pull a mark far out, and the centre too.", "Densities of states are of both spins, and are converged to about 5%, except beside narrow peaks and in dips. Those at the Fermi level are averaged over about 0.1 eV, so beside a steep edge they take in its tail.", "The rest of the states lies in shells that aren't named, such as most elements' outer s, or in no orbital, as between the atoms. Most metals' empty p shells aren't projected on, so their neighbours' counts and shares take in part of that weight.", "These states are calculated without spin–orbit coupling, which would split Pt 5d."], "structure": {"cell": {"a": 3.885, "b": 11.701, "c": 3.883}, "sites": [["Pt", "2a", 0, 0, 0], ["Pt", "4i", 0, 0.3342, 0], ["Pt", "4j", 0, 0.1603, 0.5], ["Cu", "2c", 0.5, 0, 0.5]], "relaxed_in": "r²SCAN", "starting_structure": "a calculated one from the Alexandria database"}, "values": {"filled_shells": {"Pt 5d": {"electrons_per_atom": 9.0, "centre_eV": -3.39, "lower_mark_eV": -6.1, "upper_mark_eV": -0.7}, "Cu 3d": {"electrons_per_atom": 9.7, "centre_eV": -2.18, "lower_mark_eV": -4.0, "upper_mark_eV": -0.7}}, "states_at_the_fermi_level_per_eV_per_atom": 0.89, "mean_states_per_eV_per_atom_in_ranges_from_the_fermi_level": {"−1.5 to 0 eV": 1.41, "−0.3 to 0 eV": 1.04, "0 to 0.3 eV": 0.86, "0 to 1.5 eV": 0.49}, "shares_at_the_fermi_level_percent": {"Pt 5d": 86, "Cu 3d": 6, "the rest": 8}, "states_at_the_fermi_level_per_eV_per_atom_of_its_element": {"Pt 5d": 0.93, "Cu 3d": 0.3}}, "ground_state": {"method": "r²SCAN", "program": "our DFT code", "energy_above_hull_meV_per_atom": 6, "magnetic_order": "none"}, "notes_on_the_results": {"notes": ["Within 1.5 eV of the Fermi level the density of states, per eV and atom and averaged over about 0.1 eV, is highest (1.97) at −0.65 eV. Within 1.5 eV of the Fermi level it is lowest (0.24) at the upper end of that range."]}, "run_times": {"this_property": ["Our DFT code, r²SCAN single point with density of states (6 atoms, 900 k-points, 5,508-point k-mesh for the density of states): 22 s on 16 vCPUs (AMD EPYC)."]}}